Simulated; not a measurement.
{"formula": "ZnTa2O6", "space_group": "Imm2", "property": "piezoelectric response", "method": {"name": "r²SCAN, from the Berry phases and stresses of strained cells, the Born charges and the vibrations at Γ, at 0 K", "program": "dft", "known_error": "In our tests of r²SCAN on three crystals like wurtzite, d₃₃ was 2 to 20% from the measured one, and a soft crystal's coefficients, or those whose electrons' and atoms' parts largely cancel, can be much further off."}, "notes": ["The coefficients are the independent ones of one domain, in Voigt's notation, with x along a and y in the plane of a and b. e is for a held strain, and d for a free crystal. Both change sign in the inverted crystal.", "The values leave out spin–orbit coupling.", "The remaining notes are on the crystal's structure and ground state.", "In a wide-gap oxide of Ti, V, Nb, Ta, Mo or W, the gap in r²SCAN is typically 0 to 15% below the measured edge of absorption, by our tests."], "values": {"largest_longitudinal_e_C_per_m2": 3.66, "largest_longitudinal_d_pC_per_N": 24.5, "largest_shear_d_pC_per_N": 64.1, "size_of_hydrostatic_d_pC_per_N": 1.3, "largest_longitudinal_g_mV_m_per_N": 35.8, "largest_thickness_coupling_k2_percent": 6.2, "largest_shear_thickness_coupling_k2_percent": 29.1, "largest_clamped_film_e31f_C_per_m2": 5.64, "largest_harvesting_figure_GPa": 56.1, "e_C_per_m2": {"e15": 4.91, "e24": 0.27, "e31": -0.28, "e32": -0.43, "e33": -0.06}, "d_pC_per_N": {"d15": 64.1, "d24": 3.4, "d31": -0.8, "d32": -1.0, "d33": 0.6}, "elastic_constants_GPa": {"C11": 408, "C12": 48.8, "C13": 178, "C22": 418, "C23": 84.1, "C33": 298, "C44": 80.0, "C55": 76.7, "C66": 34.4}}, "structure": {"cell": {"a": 5.625, "b": 7.483, "c": 5.152}, "sites": [["Zn", "2a", 0, 0, 0], ["Ta", "4d", 0, 0.2562, 0.468], ["O", "2a", 0, 0, 0.6196], ["O", "2b", 0, 0.5, 0.352], ["O", "8e", 0.2277, 0.1842, 0.1815]], "relaxed_in": "r²SCAN", "starting_structure": "a calculated one from the Alexandria database"}, "ground_state": {"method": "r²SCAN", "program": "dft", "energy_above_hull_meV_per_atom": 47, "magnetic_order": "none"}, "notes_on_the_results": {"notes": ["The longitudinal e is largest in size along (x, y, z) = (0.82, 0.00, 0.58), at +3.66 C/m². Of that, −0.26 comes from the electrons with the atoms held, and +3.92 from the atoms' shifts, to which the vibration at 145 cm⁻¹ (47% O, 28% Ta and 25% Zn, by kinetic energy) gives +3.00.", "A plate's most nearly longitudinal thickness vibration has a coupling k² of up to 6.2%, with the plate's normal along (x, y, z) = (0.72, 0.00, 0.69). Along it, the static permittivity with the cell held is 56.1, and the stiffness against stretching is 344 GPa. A shear thickness vibration's k² is up to 29.1%, with the normal along a. Its motion is along (x, y, z) = (0.00, 0.00, 1.00), with an e of 4.91 C/m² in size and a stiffness at zero field of 76.7 GPa. The static permittivity along that normal is 86.6.", "In a film that its substrate holds in the plane, the transverse coefficient e₃₁,f, which is the charge on its faces for a stretch in the plane, is up to 5.64 C/m² in size, with the film's normal along (x, y, z) = (0.79, 0.00, 0.61). With that normal, e₃₁,f is −5.64 C/m² for a stretch along (x, y, z) = (−0.61, 0.00, 0.79), against −1.25 for one across that. Of the −5.64, +0.49 comes from the electrons with the atoms held, and −6.13 from the atoms' shifts, to which the vibration at 145 cm⁻¹ (47% O, 28% Ta and 25% Zn, by kinetic energy) gives −4.46. The harvesting figure e₃₁,f²/ε is up to 56.1 GPa, with the normal along (x, y, z) = (0.71, 0.00, 0.71), where e₃₁,f is 5.39 C/m² in size and the film's relative permittivity is 58.6.", "In size, the largest longitudinal d is 24.5 pC/N, along (x, y, z) = (0.81, 0.00, 0.58). The largest voltage coefficient g of a plate with electrodes on its faces, which is d over the free crystal's permittivity, both along its normal, is 35.8 mV m/N, along (x, y, z) = (0.64, 0.00, 0.77). The largest shear coefficient of any cut is 64.1 pC/N in size, with the field along a, and the shear in a plane that contains the field. The hydrostatic coefficient, which is the polarisation that an equal pressure on all sides gives, is 1.3 pC/N in size. For a field along the polar axis, in whichever sense gives the larger result, the least of the three principal strain coefficients is −0.6 pC/N. That is no further from zero than its error of 0.8 pC/N, so its sign isn't settled.", "The remaining notes are on the crystal's structure and ground state.", "The crystal lies 47 meV per atom above another structure of this formula, a measured one (COD 2002311) in space group Pbcn."]}, "run_times": {"this_property": ["r²SCAN DFPT Γ-point phonons, permittivity and Born charges with their ground state (9 atoms, 75 k-points, further k-points of its own for the field's response): 25 s on 16 vCPUs (Intel Xeon).", "r²SCAN DFPT Γ-point phonons with their ground state (9 atoms, 7×7×7 k-mesh): 43 s on 16 vCPUs (Intel Xeon).", "r²SCAN single point with Berry-phase polarisation, 7 runs (9 atoms, 5×5×5 k-mesh): 7 to 14 s each on 4 vCPUs, summing to 79 s.", "Together these used 23 vCPU-minutes."]}}